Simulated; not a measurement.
{"series": "The ions of P(NH2)X2, in the gas", "what_changes": "the ligand X", "about": "These values are gathered from the members' own records, and the series may have further members that aren't given here. A pair of members is compared in the methods that have both. The methods disagree on it if two put it in opposite orders, each by more than any stated margin, and it's otherwise too close to tell if one is within that margin. Signs are counted likewise. A percentage is null where the mean size is within the margin. Agreement between methods doesn't show that they're right.", "quantities": [{"quantity": "the vertical ionisation energy, in eV", "methods_and_checks": ["Single points in PySCF, in a triple-zeta basis with diffuse functions (quadruple zeta for CCSD(T)), on ωB97X-D3(BJ) structures, with a shared spin–orbit shift and, unless the value is vertical, zero-point energy. A member may never have been made. The check that follows covers only the members that are marked as within it. On 58 measured vertical ionisation energies of main-group molecules (all closed-shell, and mostly halides, hydrides and organics), ωB97M-V is off by a mean of 0.14 eV (1.3%), which passes the limit of 3% that was set beforehand, as do its trends."], "members": [{"member": "PH2(NH2) (X = H)", "ωB97M-V": 9.86, "PBE0-D3(BJ)": 9.73, "r²SCAN-D4": 9.65, "B2GP-PLYP-D3(BJ)": 9.77, "CCSD(T)": 9.89}, {"member": "P(NH2)(NHtBu)2 (X = NHtBu, tert-butylamido)", "ωB97M-V": 7.89, "PBE0-D3(BJ)": 7.63, "r²SCAN-D4": 7.47, "B2GP-PLYP-D3(BJ)": 7.81}, {"member": "P(NH2)(OtBu)2 (X = OtBu, tert-butoxo)", "ωB97M-V": 8.36, "PBE0-D3(BJ)": 8.09, "r²SCAN-D4": 7.9, "B2GP-PLYP-D3(BJ)": 8.27}], "agreement": {"margin": 0.05, "all methods": {"on_each_member's_sign": {"agree": 3, "disagree": 0}, "on_each_pair's_order": {"agree": 3, "disagree": 0}}, "PBE0-D3(BJ) against ωB97M-V": {"on_each_member's_sign": {"agree": 3, "disagree": 0}, "on_each_pair's_order": {"agree": 3, "disagree": 0}, "mean_difference": -0.22, "mean_absolute_difference_as_percent_of_the_mean_size": 2.5, "mean_absolute_difference_in_changes_between_members_as_percent_of_their_mean_size": 7.1}, "r²SCAN-D4 against ωB97M-V": {"on_each_member's_sign": {"agree": 3, "disagree": 0}, "on_each_pair's_order": {"agree": 3, "disagree": 0}, "mean_difference": -0.363, "mean_absolute_difference_as_percent_of_the_mean_size": 4.2, "mean_absolute_difference_in_changes_between_members_as_percent_of_their_mean_size": 12.7}, "B2GP-PLYP-D3(BJ) against ωB97M-V": {"on_each_member's_sign": {"agree": 3, "disagree": 0}, "on_each_pair's_order": {"agree": 3, "disagree": 0}, "mean_difference": -0.0867, "mean_absolute_difference_as_percent_of_the_mean_size": 1.0, "mean_absolute_difference_in_changes_between_members_as_percent_of_their_mean_size": 0.5}}}, {"quantity": "the adiabatic ionisation energy, in eV", "methods_and_checks": ["Single points in PySCF, in a triple-zeta basis with diffuse functions (quadruple zeta for CCSD(T)), on ωB97X-D3(BJ) structures, with a shared spin–orbit shift and, unless the value is vertical, zero-point energy. A member may never have been made. Each ion has the lowest form that any start reached. Other isomers weren't searched for, and may lie lower. The check that follows covers only the members that are marked as within it. On 34 measured adiabatic ionisation energies of main-group molecules (mostly small hydrides, halides and alkyls, and none of Ga, In, Sn or Zn), ωB97M-V is off by a mean of 0.16 eV (1.6%), which passes the limit of 3% that was set beforehand, as do its trends."], "members": [{"member": "PH2(NH2) (X = H)", "ωB97M-V": 8.53, "PBE0-D3(BJ)": 8.38, "r²SCAN-D4": 8.3, "B2GP-PLYP-D3(BJ)": 8.42, "CCSD(T)": 8.56}, {"member": "P(NH2)(NHtBu)2 (X = NHtBu, tert-butylamido)", "ωB97M-V": 6.84, "PBE0-D3(BJ)": 6.59, "r²SCAN-D4": 6.5, "B2GP-PLYP-D3(BJ)": 6.71}, {"member": "P(NH2)(OtBu)2 (X = OtBu, tert-butoxo)", "ωB97M-V": 7.35, "PBE0-D3(BJ)": 7.1, "r²SCAN-D4": 6.97, "B2GP-PLYP-D3(BJ)": 7.19}], "agreement": {"margin": 0.05, "all methods": {"on_each_member's_sign": {"agree": 3, "disagree": 0}, "on_each_pair's_order": {"agree": 3, "disagree": 0}}, "PBE0-D3(BJ) against ωB97M-V": {"on_each_member's_sign": {"agree": 3, "disagree": 0}, "on_each_pair's_order": {"agree": 3, "disagree": 0}, "mean_difference": -0.217, "mean_absolute_difference_as_percent_of_the_mean_size": 2.9, "mean_absolute_difference_in_changes_between_members_as_percent_of_their_mean_size": 5.9}, "r²SCAN-D4 against ωB97M-V": {"on_each_member's_sign": {"agree": 3, "disagree": 0}, "on_each_pair's_order": {"agree": 3, "disagree": 0}, "mean_difference": -0.317, "mean_absolute_difference_as_percent_of_the_mean_size": 4.2, "mean_absolute_difference_in_changes_between_members_as_percent_of_their_mean_size": 8.9}, "B2GP-PLYP-D3(BJ) against ωB97M-V": {"on_each_member's_sign": {"agree": 3, "disagree": 0}, "on_each_pair's_order": {"agree": 3, "disagree": 0}, "mean_difference": -0.133, "mean_absolute_difference_as_percent_of_the_mean_size": 1.8, "mean_absolute_difference_in_changes_between_members_as_percent_of_their_mean_size": 3.0}}}, {"quantity": "the peak of the total cross section for ionisation by electrons, in Å²", "methods_and_checks": ["The binary-encounter-Bethe (BEB) model, on PySCF's Hartree–Fock orbitals with its threshold moved to DFT's ionisation energy, or on G₀W₀'s levels from ωB97X-D3(BJ). Both have core potentials beyond Ne. On 13 measured peak cross sections of main-group molecules (etchants, CO2 and halides of Si, Ga, Ge and Sn), BEB on Hartree–Fock's levels is off by a mean of 1.54 Å² (20.6%), and it misses the limits that were set beforehand (20% in values, 50% in their differences, and 85% of those with the right sign). On those 13, BEB on G₀W₀'s levels is off by 22.7%, and misses the limits too. On 7 more (alcohols, oxides of nitrogen and C2H2), which are too few to judge, the two are off by 12.5% and 20.6%, or 16.1% and 19.5% with a rough value for SiMe4."], "members": [{"member": "PH2(NH2) (X = H)", "BEB on Hartree–Fock's levels": 6.83, "BEB on G₀W₀'s levels": 7.39}, {"member": "P(NH2)(NHtBu)2 (X = NHtBu, tert-butylamido)", "BEB on Hartree–Fock's levels": 31.2, "BEB on G₀W₀'s levels": 35.6}, {"member": "P(NH2)(OtBu)2 (X = OtBu, tert-butoxo)", "BEB on Hartree–Fock's levels": 28.9, "BEB on G₀W₀'s levels": 33.2}], "agreement": {"BEB on G₀W₀'s levels against BEB on Hartree–Fock's levels": {"on_each_member's_sign": {"agree": 3, "disagree": 0}, "on_each_pair's_order": {"agree": 3, "disagree": 0}, "mean_difference": 3.09, "mean_absolute_difference_as_percent_of_the_mean_size": 13.8, "mean_absolute_difference_in_changes_between_members_as_percent_of_their_mean_size": 15.8}}}, {"quantity": "the mean static electronic polarisability, in Å³", "methods_and_checks": ["ωB97M-V without its VV10 term, in PySCF, with all electrons in x2c-TZVPPall and diffuse functions. The polarisability is the electronic part alone, from the dipole in small static fields. The check that follows covers only the members that are marked as within it. On 16 measured polarisabilities (of hydrides, halides, three metallocenes and OsO4), ωB97M-V is off by a mean of 0.31 Å³ (3.6%), which passes the limit of 6% that was set beforehand, as do its trends."], "members": [{"member": "PH2(NH2) (X = H)", "ωB97M-V": 5.69}, {"member": "P(NH2)(NHtBu)2 (X = NHtBu, tert-butylamido)", "ωB97M-V": 22.7}, {"member": "P(NH2)(OtBu)2 (X = OtBu, tert-butoxo)", "ωB97M-V": 21.2}]}]}